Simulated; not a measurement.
{"formula": "La3SbI3", "space_group": "I4_132", "property": "band gap", "method": {"name": "HSE06, without phonons or spin–orbit coupling", "program": "dft", "known_error": "In our tests HSE06 closed several narrow gaps, of up to 0.3 eV, and an optical one of 0.75 eV. A zero can also be false where the real crystal has a lower symmetry."}, "notes": ["The calculation keeps the crystal's symmetry, so it could miss a gap that needs orbitals or charges to order, or atoms to pair."], "structure": {"cell": {"a": 12.843}, "sites": [["La", "24g", 0.125, 0.1164, 0.3664], ["Sb", "8a", 0.125, 0.125, 0.125], ["I", "24h", 0.125, 0.3843, 0.8657]], "relaxed_in": "r²SCAN+rVV10", "starting_structure": "a measured one from the Crystallography Open Database"}, "values": {"band_gap_eV": 0.0, "band_gap_with_spin_orbit_eV": null}, "ground_state": {"method": "r²SCAN+rVV10", "program": "dft", "energy_above_hull_meV_per_atom": 2, "band_gap_eV": 0.0, "band_gap_with_spin_orbit_eV": 0.0, "magnetic_order": "none"}, "notes_on_the_results": {"notes": ["HSE06 with spin–orbit coupling wasn't run, since so plain a metal would have no gap with it either."]}, "run_times": {"this_property": ["HSE06 single point with band energies (28 atoms, 2×2×2 k-mesh, bands at 3 k-points): 62 s on 32 vCPUs (AMD EPYC)."]}}